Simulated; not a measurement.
{"formula": "Co3OF5", "space_group": "Amm2", "property": "effective masses", "method": {"name": "r²SCAN+U without spin–orbit coupling or phonons, as the bare bands' conductivity masses, averaged over each edge's carriers at 300 K", "program": "The DFT code and BoltzTraP2 26.3.1"}, "notes": ["A carrier's mass is the harmonic mean over directions.", "The distance to the next band is the least at one k-point, among the states within 0.1 eV of the edge.", "A density-of-states mass is that of one band with both spins which would hold as many carriers.", "The moments are held in their order, which a real crystal may have lost at 300 K. Another order, even of nearly the same energy, can halve or double a heavy mass.", "Values are capped at 50 mₑ. A heavier mass is only rough, and the interpolation's noise can make it far too light.", "These masses can depend strongly on the U, and with the same U two codes differed by a quarter in one of our tests. Real carriers in such a crystal may hop as small polarons, which are left out.", "Coordinates of k are in the reciprocal axes of the conventional cell.", "The remaining notes are on the crystal's structure and ground state.", "In our tests on five chlorides and bromides, the gap in r²SCAN with a U was up to 1.5 eV too narrow. We have tested no fluoride, whose gap may be several eV too narrow.", "r²SCAN+U can choose the wrong magnetic order, or give one to a crystal that really has none."], "caution": "Some of these results are doubtful; see the notes after them.", "values": {"electron_mass_mₑ": 21, "electron_masses_by_direction_mₑ": {"along c": 8.9, "along a": 42, "along b": "over 50"}, "electron_density_of_states_mass_mₑ": 12, "effective_density_of_conduction_states_at_300_K_per_cm3": 1e+21, "conduction_bottom_at": "near k = (0, 0, 0.52)", "distance_to_the_next_conduction_band_of_its_spin_eV": 0.14, "distance_to_the_conduction_bottom_of_the_other_spin_eV": 2.19, "hole_mass_mₑ": 14, "hole_masses_by_direction_mₑ": {"along a": 12, "along b": 15, "along c": 16}, "hole_density_of_states_mass_mₑ": 8.4, "effective_density_of_valence_states_at_300_K_per_cm3": 6.1e+20, "valence_top_at": "zone-boundary point k = (0.5, 0, 0)", "distance_to_the_next_valence_band_of_its_spin_eV": 0.05, "distance_to_the_valence_top_of_the_other_spin_eV": 0.17}, "structure": {"cell": {"a": 9.428, "b": 6.697, "c": 6.422}, "sites": [["Co", "2a", 0, 0, 0], ["Co", "2b", 0.5, 0, 0.4996], ["Co", "4c", 0.1738, 0, 0.5], ["Co", "4c", 0.334, 0, 0.0365], ["O", "4c", 0.3357, 0, 0.3071], ["F", "2a", 0, 0, 0.3066], ["F", "2a", 0, 0, 0.6928], ["F", "4c", 0.3366, 0, 0.7232], ["F", "4e", 0.5, 0.1937, 0.0072], ["F", "8f", 0.1698, 0.1949, 0.0038]], "relaxed_in": "r²SCAN+U (U = 2.3 eV on Co)", "starting_structure": "a calculated one from the Materials Project"}, "ground_state": {"method": "r²SCAN+U", "program": "dft", "energy_above_hull_meV_per_atom": 44, "magnetic_order": "ferrimagnetic", "kind_of_order_is_decided_in_this_method": false}, "notes_on_the_results": {"notes": ["Electrons, whose edge lies at a point near k = (0, 0, 0.52): 8.95 mₑ along c, 42.5 along a and 130 along b, with a harmonic mean of 21.0. Their density-of-states mass, that of one band with both spins which would hold as many carriers as all their valleys do, is 11.7 mₑ. At the edge's own wavevector, the next band of its spin lies 0.21 eV higher. Among the states within 0.1 eV of the edge, that vertical distance falls to about 0.14 eV. The other spin's edge lies about 2.19 eV higher.", "The gap of these bands, 1.33 eV, is well under HSE06's, 2.34, but HSE06 can overstate the gaps of such compounds, so either may be the nearer."], "on_the_method": {"known_error": "We have no test on magnets or on bands as narrow as its electrons' and holes', whose masses depend strongly on the functional and the U, and whose real carriers often hop as small polarons."}}, "run_times": {"this_property": ["r²SCAN+U single point with band energies, 5 runs (18 atoms, 196 k-points, spin-polarised): from 15 s (bands at 1 k-point) to 78 s (bands at 320 k-points) on 16 vCPUs, summing to 4.1 min.", "BoltzTraP2, band interpolation and Boltzmann transport (18 atoms, 12 bands, 181 irreducible k-points): 9 s on 4 vCPUs (AMD EPYC).", "Together these used 66 vCPU-minutes."]}}